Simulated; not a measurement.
{"material": "amorphous SiO₂/largely crystalline HfO₂ with an oxide layer of 75% C and 25% La", "family": "dipole layers between amorphous silica and largely crystalline hafnia", "design": {"dopant": "La", "codopant": "C", "share": 75}, "added_cations_1e14_per_cm2": {"C": 5.44, "La": 1.81}, "method": "Learned potentials made this structure. NEP89 quenched the two films, and PET-MAD relaxed them, and then, with every mass set to 25 u, melted the middle of the stack at 5000 K, held it at 3200 K for 4.5 ps, cooled it to 1400 K in 9 ps and then to 100 K, and relaxed it. r²SCAN at 500 eV (PAW, Γ point, dipole correction) then relaxed it for up to 12 steps, towards 0.12 eV/Å. Atoms tagged 0 stayed where the potentials put them, and those tagged 2 moved as one body. The undoped stacks' and crystalline oxides' values were calculated beforehand in the DFT code, with the same PAW files. A threshold shift is the vacuum step of a blank, which is the same stack with a layer of HfO₂, less this stack's. In trials with C alone, no chain of bonds joined the silica to the hafnia in 12 of 16 cells. The shift of such a cell is that of two separate faces with the oxide between them, and not of a bonded gate stack. About half of the carbon was free CO₂.", "check_against_measurements": "This method missed its check: for six elements, differences between mean shifts were 0.32 V off, where 0.25 was allowed and predicting no change gives 0.44. That supports a large change's direction, and not its size. The other quantities are unchecked.", "limits": "There is no silicon channel, gate metal or fixed charge, and the layer was put at the interface by hand. The potentials have no explicit long-range electrostatics. PET-MAD's energies favour large dipoles more than r²SCAN's do, so it probably exaggerates differences between layers. The slab's free faces can set its gap. The melt's height is fixed by an assumed volume for each oxide, which the added thickness mostly repeats.", "note": "This is one small glass. Its step scatters from glass to glass by 0.6 to 1.2 V, depending on the layer, so only the mean of many is a prediction. A state's shares are as the DFT code divides it among the atoms, and another division would give other shares.", "zero_of_the_shifts": "The blank only adds HfO₂ to HfO₂, which should shift nothing, yet its vacuum step lies 0.26 ± 0.05 V from that of the stack with no layer, for an unknown cause. So the zero of these shifts is unsure by about that much, and those from the blank were mostly more negative than the measured ones.", "r2SCAN": {"vacuum_step_hafnia_less_silica_eV": -0.316, "slab_gap_eV": 4.431, "highest_filled_state_shares": {"Si": 0.0, "O": 0.95, "Hf": 0.05, "C": 0.0, "La": 0.0}, "lowest_empty_state_shares": {"Si": 0.25, "O": 0.54, "Hf": 0.01, "C": 0.07, "La": 0.13}, "threshold_shift_V": -0.305, "largest_force_left_eV_per_angstrom": 0.233, "dopants": {"C": {"effective_coordination_number": 2.23, "oxygen_bond_angstrom": 1.197, "share_of_its_oxygens_on_Si": 0.14, "share_of_its_oxygens_on_Hf": 0.21}, "La": {"effective_coordination_number": 5.7, "oxygen_bond_angstrom": 2.448, "share_of_its_oxygens_on_Si": 0.43, "share_of_its_oxygens_on_Hf": 0.29}}, "Si_O_Si_bridges": 44, "oxygens_on_one_Si": 8, "O_O_bonds": 0}, "structure_from_the_learned_potentials": {"cell_angstrom": [10.5, 10.5, 30.0], "elements": "Si O O Si Si O O O O Si O O O Si O Si O Si O O O O Si O Si Si Si Si O O Si O O O Si Si Si Si O O O O Si O O O Si O O O O O O O O Si O O O O O O O O O Si O Si O Si O Si O O O Hf O O Hf O Hf Hf Hf O O Hf Hf O Hf O O O Hf O Hf O O O O O Hf Hf O O Hf O Hf O O O O O O Hf Hf O O Hf O O O O O Hf O Hf O O O Hf O Hf O O O Hf Hf O O Hf O O O O O C C O O C La O O C O O C O C La O O O O O O O", "tags": "01111010111010101101110001110011001101001000010100111111110111100010000121221121212121122221121111212221221111211112212212112222221221121211212111111111111111111111111", "positions_angstrom": [[6.169, 8.598, 8.416], [3.248, 4.84, 12.765], [10.192, 3.057, 9.826], [10.232, 9.8, 10.37], [6.554, 3.948, 12.804], [3.147, 6.063, 6.656], [3.651, 5.595, 10.31], [7.966, 6.501, 5.913], [5.635, 8.073, 9.89], [8.17, 6.582, 12.08], [7.558, 2.598, 12.832], [3.481, 0.656, 8.076], [5.58, 4.263, 11.552], [1.668, 5.991, 7.346], [9.539, 6.66, 12.884], [1.436, 3.488, 6.047], [1.115, 9.344, 9.562], [2.149, 3.696, 13.217], [7.749, 8.847, 8.607], [4.442, 9.93, 15.71], [5.114, 1.01, 10.135], [2.176, 7.618, 11.253], [9.06, 3.06, 6.393], [9.16, 4.525, 7.037], [2.323, 1.757, 8.264], [1.206, 3.458, 10.403], [4.548, 2.238, 14.102], [2.172, 6.264, 10.33], [2.502, 4.258, 5.034], [5.231, 5.897, 5.256], [8.543, 7.595, 9.413], [7.512, 5.251, 12.915], [0.892, 1.212, 8.785], [1.892, 6.64, 8.826], [5.776, 8.067, 11.54], [0.17, 3.436, 17.6], [6.396, 6.218, 6.4], [1.866, 9.215, 11.017], [6.425, 4.864, 7.337], [9.197, 1.808, 7.426], [7.214, 7.881, 12.265], [5.918, 7.503, 7.256], [6.14, 3.351, 6.76], [2.119, 2.193, 6.711], [5.834, 2.175, 7.83], [2.458, 2.952, 9.41], [3.899, 4.96, 5.684], [3.085, 10.235, 11.232], [10.445, 3.09, 5.453], [4.702, 3.563, 6.011], [0.953, 4.344, 14.051], [3.006, 2.684, 14.198], [1.126, 5.072, 10.668], [1.589, 2.895, 11.896], [4.923, 6.824, 12.162], [4.564, 0.328, 11.511], [5.872, 0.329, 17.205], [9.27, 0.512, 9.842], [7.493, 2.953, 5.878], [5.523, 3.569, 14.022], [8.031, 6.394, 10.443], [9.401, 8.437, 10.461], [1.644, 4.09, 17.618], [9.209, 6.753, 8.244], [0.376, 6.528, 6.426], [5.028, 0.92, 8.495], [0.553, 9.875, 11.806], [9.854, 1.72, 8.909], [5.696, 10.062, 7.995], [9.309, 6.097, 6.796], [1.32, 4.409, 7.407], [4.371, 5.362, 11.719], [7.377, 10.125, 23.148], [7.393, 8.766, 19.303], [2.124, 2.39, 24.914], [5.628, 3.761, 23.438], [1.558, 10.008, 15.055], [2.164, 8.744, 21.282], [3.879, 6.344, 24.541], [0.349, 8.597, 19.362], [2.127, 3.76, 23.441], [5.606, 10.006, 19.465], [9.127, 9.011, 23.441], [5.702, 0.951, 20.899], [5.63, 5.199, 24.965], [7.436, 2.093, 20.818], [0.41, 7.237, 20.834], [7.376, 7.599, 22.957], [0.379, 6.346, 24.541], [0.374, 7.598, 22.957], [9.127, 7.641, 24.914], [5.634, 8.782, 21.231], [2.142, 9.968, 19.661], [5.629, 10.449, 24.964], [2.286, 4.75, 19.5], [7.637, 0.778, 19.144], [9.071, 6.265, 21.049], [9.059, 3.522, 21.279], [2.124, 7.639, 24.916], [3.426, 6.038, 15.912], [2.126, 9.01, 23.442], [7.379, 6.346, 24.54], [3.872, 7.598, 22.958], [3.933, 8.708, 19.284], [0.377, 1.097, 24.539], [0.377, 10.124, 23.151], [0.374, 2.01, 20.862], [7.306, 5.927, 19.248], [2.139, 0.935, 21.118], [9.388, 4.504, 17.398], [0.373, 2.348, 22.955], [2.215, 6.232, 21.021], [0.395, 0.572, 19.356], [9.037, 4.808, 19.598], [7.342, 7.381, 20.804], [9.127, 10.449, 24.964], [3.871, 2.348, 22.955], [5.623, 4.745, 19.702], [0.379, 4.875, 23.151], [2.128, 10.448, 24.965], [2.043, 3.472, 21.135], [5.625, 2.391, 24.91], [5.62, 6.21, 21.119], [3.911, 7.364, 20.797], [2.13, 5.198, 24.966], [3.878, 1.097, 24.539], [9.124, 2.391, 24.91], [3.878, 4.874, 23.151], [5.625, 7.64, 24.912], [9.128, 3.762, 23.439], [7.326, 3.388, 19.217], [7.378, 1.097, 24.537], [3.877, 10.124, 23.151], [9.134, 0.919, 21.175], [3.987, 3.434, 19.367], [5.627, 9.012, 23.44], [3.891, 2.046, 20.795], [7.373, 2.35, 22.954], [5.691, 3.478, 21.305], [9.184, 9.94, 19.73], [9.128, 5.199, 24.964], [9.095, 8.743, 21.327], [7.378, 4.876, 23.149], [8.503, 8.107, 15.671], [1.223, 6.748, 15.861], [6.162, 5.278, 16.446], [1.837, 9.967, 16.169], [6.652, 6.058, 15.758], [0.394, 5.704, 19.437], [5.105, 0.337, 16.153], [7.924, 2.06, 17.102], [5.382, 9.543, 12.019], [9.004, 9.892, 17.054], [2.327, 6.369, 15.882], [8.189, 3.353, 14.857], [4.693, 1.381, 12.74], [7.918, 2.323, 14.112], [3.954, 5.922, 19.21], [8.738, 9.0, 16.355], [9.644, 5.343, 14.699], [7.925, 1.181, 14.564], [5.146, 1.575, 15.511], [5.714, 4.468, 17.154], [10.192, 2.14, 16.791], [3.819, 0.658, 19.277], [10.416, 3.138, 19.228], [2.07, 9.883, 17.308]]}, "structure_after_r2SCAN": {"cell_angstrom": [10.5, 10.5, 30.0], "elements": "Si O O Si Si O O O O Si O O O Si O Si O Si O O O O Si O Si Si Si Si O O Si O O O Si Si Si Si O O O O Si O O O Si O O O O O O O O Si O O O O O O O O O Si O Si O Si O Si O O O Hf O O Hf O Hf Hf Hf O O Hf Hf O Hf O O O Hf O Hf O O O O O Hf Hf O O Hf O Hf O O O O O O Hf Hf O O Hf O O O O O Hf O Hf O O O Hf O Hf O O O Hf Hf O O Hf O O O O O C C O O C La O O C O O C O C La O O O O O O O", "tags": "01111010111010101101110001110011001101001000010100111111110111100010000121221121212121122221121111212221221111211112212212112222221221121211212111111111111111111111111", "positions_angstrom": [[6.169, 8.598, 8.416], [3.308, 4.802, 12.658], [10.2, 3.058, 9.82], [10.222, 9.797, 10.358], [6.602, 3.939, 12.55], [3.147, 6.063, 6.656], [3.65, 5.639, 10.236], [7.966, 6.501, 5.913], [5.622, 8.097, 9.882], [8.169, 6.604, 11.992], [7.534, 2.577, 12.35], [3.481, 0.656, 8.076], [5.598, 4.302, 11.343], [1.668, 5.991, 7.346], [9.563, 6.679, 12.725], [1.436, 3.488, 6.047], [1.094, 9.333, 9.54], [2.215, 3.684, 13.168], [7.749, 8.847, 8.607], [4.208, 10.107, 15.28], [5.128, 0.998, 10.116], [2.15, 7.62, 11.253], [9.06, 3.06, 6.393], [9.16, 4.525, 7.037], [2.323, 1.757, 8.264], [1.219, 3.448, 10.396], [4.62, 2.28, 13.976], [2.161, 6.269, 10.329], [2.502, 4.258, 5.034], [5.231, 5.897, 5.256], [8.537, 7.608, 9.391], [7.526, 5.249, 12.765], [0.892, 1.212, 8.785], [1.892, 6.64, 8.826], [5.775, 8.075, 11.53], [0.185, 3.255, 17.052], [6.396, 6.218, 6.4], [1.851, 9.212, 10.995], [6.425, 4.864, 7.337], [9.197, 1.808, 7.426], [7.217, 7.895, 12.237], [5.918, 7.503, 7.256], [6.14, 3.351, 6.76], [2.119, 2.193, 6.711], [5.834, 2.175, 7.83], [2.465, 2.961, 9.388], [3.899, 4.96, 5.684], [3.086, 10.213, 11.168], [10.445, 3.09, 5.453], [4.702, 3.563, 6.011], [1.048, 4.375, 13.98], [3.092, 2.72, 14.166], [1.139, 5.059, 10.668], [1.623, 2.86, 11.868], [4.929, 6.819, 12.123], [4.557, 0.307, 11.472], [5.874, 0.007, 16.755], [9.268, 0.511, 9.833], [7.493, 2.953, 5.878], [5.636, 3.565, 13.818], [7.962, 6.415, 10.368], [9.389, 8.437, 10.449], [1.647, 3.921, 17.062], [9.209, 6.753, 8.244], [0.376, 6.528, 6.426], [5.028, 0.92, 8.495], [0.55, 9.885, 11.78], [9.854, 1.72, 8.909], [5.696, 10.062, 7.995], [9.309, 6.097, 6.796], [1.32, 4.409, 7.407], [4.397, 5.374, 11.619], [7.37, 9.994, 22.554], [7.391, 8.66, 18.728], [2.116, 2.258, 24.319], [5.62, 3.63, 22.844], [1.32, 10.42, 14.544], [2.149, 8.61, 20.682], [3.872, 6.214, 23.947], [0.335, 8.475, 18.765], [2.12, 3.628, 22.846], [5.574, 9.854, 18.892], [9.119, 8.88, 22.846], [5.705, 0.829, 20.284], [5.623, 5.068, 24.37], [7.434, 1.976, 20.23], [0.4, 7.115, 20.24], [7.368, 7.468, 22.362], [0.372, 6.215, 23.947], [0.367, 7.467, 22.362], [9.12, 7.51, 24.32], [5.615, 8.641, 20.639], [2.131, 9.861, 19.086], [5.622, 10.318, 24.369], [2.286, 4.629, 18.92], [7.699, 0.684, 18.561], [9.065, 6.134, 20.463], [9.04, 3.405, 20.69], [2.117, 7.508, 24.322], [3.4, 6.152, 15.412], [2.119, 8.879, 22.848], [7.372, 6.215, 23.946], [3.865, 7.467, 22.363], [3.909, 8.584, 18.691], [0.37, 0.966, 23.944], [0.37, 9.993, 22.556], [0.374, 1.882, 20.295], [7.308, 5.819, 18.654], [2.146, 0.807, 20.544], [9.406, 4.342, 16.828], [0.366, 2.217, 22.36], [2.203, 6.097, 20.436], [0.39, 0.459, 18.808], [9.032, 4.688, 19.025], [7.339, 7.256, 20.216], [9.12, 10.318, 24.37], [3.863, 2.217, 22.36], [5.618, 4.629, 19.111], [0.372, 4.744, 22.557], [2.121, 10.317, 24.37], [2.035, 3.343, 20.538], [5.617, 2.26, 24.315], [5.615, 6.082, 20.528], [3.895, 7.232, 20.211], [2.123, 5.067, 24.371], [3.87, 0.966, 23.945], [9.117, 2.26, 24.316], [3.87, 4.743, 22.556], [5.618, 7.509, 24.318], [9.12, 3.631, 22.844], [7.307, 3.272, 18.608], [7.371, 0.966, 23.943], [3.869, 9.993, 22.556], [9.128, 0.797, 20.626], [3.984, 3.319, 18.785], [5.619, 8.881, 22.845], [3.892, 1.924, 20.204], [7.365, 2.219, 22.359], [5.692, 3.349, 20.706], [9.188, 9.834, 19.18], [9.121, 5.068, 24.37], [9.095, 8.6, 20.739], [7.371, 4.746, 22.554], [8.809, 7.638, 15.623], [1.2, 6.871, 15.56], [6.029, 5.364, 15.978], [1.607, 10.208, 15.637], [6.443, 6.22, 15.327], [0.385, 5.594, 18.836], [5.06, 0.285, 15.791], [7.91, 1.896, 16.562], [5.365, 9.539, 12.026], [9.131, 9.726, 16.572], [2.302, 6.488, 15.482], [8.327, 3.168, 14.355], [4.67, 1.412, 12.629], [7.987, 2.189, 13.581], [3.943, 5.813, 18.622], [8.96, 8.678, 16.099], [9.633, 5.256, 14.488], [7.962, 1.023, 13.949], [5.316, 1.575, 15.312], [5.635, 4.478, 16.633], [10.199, 1.954, 16.264], [3.804, 0.545, 18.68], [10.391, 3.01, 18.668], [1.874, 9.925, 16.738]]}, "run_times": ["melt and quench of 2 cells with the learned potential PET-MAD, 64 runs (167 atoms): 2,798 to 6,594 s each on 4 vCPUs (AMD EPYC, Intel Xeon).", "r²SCAN relaxation, 121 runs (167 atoms): 194 to 1,022 s each on 16 vCPUs (AMD EPYC, Intel Xeon).", "HSE06 single point, 4 runs (167 atoms): 457 to 934 s each on 16 vCPUs (AMD EPYC, Intel Xeon)."]}